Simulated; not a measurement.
{"title": "Selective deposition: binding and first reactions of SiMe₂(NMe₂)₂ [bis(dimethylamino)dimethylsilane] on bare Pt(111)", "notation": "A star marks what is bound to the surface. Me is methyl and NMe₂ is dimethylamido.", "series": [{"series": "Selective deposition: SiMe₂(NMe₂)₂ [bis(dimethylamino)dimethylsilane] on each surface", "what_changes": "the surface"}, {"series": "Selective deposition: each inhibitor on bare Pt(111)", "what_changes": "the inhibitor"}], "method": {"slab": "The slab was cut from the bulk crystal, with 4 atomic layers. The lowest 2 are held at the bulk's places. For this record DFT relaxed all but the 32 held atoms of the slab's 64 (Pt₆₄), in a periodic cell of 11.10 by 11.10 Å at 120° (1.07 nm²) that is 27.5 Å high.", "dft": "Plane-wave PAW DFT, with a cutoff of 570 eV (around which the plane waves fade out), a 3×3 mesh of k-points centred on Γ, Gaussian smearing of 0.2 eV and a dipole correction. Each gas is one molecule in a box, at the same cutoff. Structures were converged on r²SCAN+rVV10's own forces, to 0.03 eV/Å unless a doubt says otherwise, by our optimiser, in which a learned potential only chooses the next point. Each energy is then a single point with a search for lower electronic states, magnetic ones included. The values in optB88-vdW, rev-vdW-DF2 and RPBE are such single points on r²SCAN+rVV10's structures, and not those methods' own minima or saddles. RPBE has no dispersion term, so can put a state that dispersion binds, as it does a large adsorbed molecule, far too high.", "search_for_poses": "Poses of the whole molecule were proposed by the learned potential PET-MAD-S 1.6.0 and another learned potential, from 240 starts and by brief heating. DFT relaxed 5 of the lowest. The bound state is the lowest that stayed whole, of those and of the reactions' own starts, and a lower one may exist.", "search_for_reactions": "The sorts of reaction were chosen by rule, from the molecule's groups and the face's sites. Each was searched with the potential PET-MAD (PET-MAD-S 1.6, learned from r²SCAN without spin), with D3(BJ) added, from many docked starts at a few sites of each kind and from the lowest poses, by climbing from half-made bonds and by driving them. DFT followed the likeliest paths of the likeliest sorts, going by their tops and by how firmly their products are held. A product is its own path's, and a lower one may lie at another site. A saddle has a negative curvature in DFT, and was followed down on both sides. No barrier was searched for between the gas, the bound state and a path's own start. A lower path, or another reaction altogether, may exist.", "warnings": "The optimiser's points go through the program's interface for dynamics, which can warn of a trajectory's energy whenever the search jumps to an unrelated structure. A real change of electronic state at a given structure shows against its single point, and is then listed as a doubt.", "states": "All of these are r²SCAN+rVV10's, unless a key names another method. An atom's number is its place in the cell, and a bonded neighbour is any atom within about 1.3 times the sum of the covalent radii, which at a saddle can be a mere contact. Energies count from the surface before the step, with any arriving gas far away. An imaginary wavenumber is from DFT's curvature along a direction that the optimiser's model gave, so its size is a lower limit. Where a molecule has no bound empty level, its LUMO is a state of its box. A d band's centre is taken from 10 eV below the Fermi level to 5 eV above. The dipole is the whole cell's, and is positive where its positive end is on top. Lists of vibrations hold the other atoms still, and so can give a smaller imaginary one. Positions are those of the molecule and the atoms that hold it, with the vacuum along +z."}, "known_errors": ["This method's transition states missed our check against measurements: r²SCAN+rVV10 put 18 of 19, mostly of small molecules on silicon and metals, lower against the gas than experiments do, and was off by 0.38 eV on average (76% of their mean size, or 3.7 decades in a rate at 250 °C), and rev-vdW-DF2 by 0.30 eV (59%). A second check judged r²SCAN+rVV10's mean errors by pass marks that we fixed beforehand. Its measurements are mostly of small molecules, and its desorptions mostly of weakly bound ones, near 200 K. The 55 free-energy barriers to desorption from metals were 22% off, mostly too high, which passes, but is no better than guessing one value for all (rev-vdW-DF2 was 30% off, mostly too low, and misses). Without Au and Ag r²SCAN+rVV10's error is 32%, which would miss. The 31 on bare oxides and graphite were 18% off, which passes (rev-vdW-DF2 was 29% off, and misses). The 20 prefactors of desorption were 1.5 decades off, mostly too high, which only just passes, but is no better than guessing one value for all. The 16 free-energy barriers to a first reaction on metals were 26% off, mostly too low, which misses (rev-vdW-DF2 was 26% off, mostly too low, and misses). The 14 free-energy barriers to a layer's decomposition on metals were 51% off, mostly too high, which misses, and is no better than guessing one value for all (rev-vdW-DF2 was 50% off, and misses). The worst was four times too high, in a perfect layer that left its fragments no free site, and 3 more layers gave no value. The 10 chances that a precursor reacts at a collision were 4.2 decades off, too high in 8, which misses, and is no better than guessing one value for all (rev-vdW-DF2 was 4.0 decades off, too high in 8, and misses). About half of those references are our estimates from the dose that saturates a face, whereas the calculation is for its best site. The 12 chances that H₂ or CH₄ reacts at a collision with a metal were 1.6 decades off, too high in 12, which passes (rev-vdW-DF2 was 1.0 decades off, too high in 10, and passes). The 43 full layers' densities were 27% off, which misses. On metals the outcome was right for 42 of 43 molecules that react on heating, and 18 of 27 that leave whole, which misses. Another 5 of its slowest cases hadn't ended. No rate was checked for a precursor of Mo, Ru or Hf, on a native oxide, or for any precursor on a layer.", "In r²SCAN+rVV10, 39 bound states moved by 0.02 eV on average (1% of the binding), and by 0.2 eV at most. The tops of 34 fastest reactions moved by 0.11 eV (11% of the barrier): four were lower by 0.1 to 0.5 eV, and three were higher, the worst by 0.8 and 1.2 eV. Once a slower reaction's top fell by 0.5 eV, which made it the fastest. Both searches share their potentials and their rules for sites, so they can miss the same path.", "Outside the rates, energies are electronic ones, extrapolated to no smearing, with no zero-point, thermal or entropy terms and no spin–orbit coupling. They hold for this slab and coverage, and the slab's size wasn't varied for this case.", "The face is one ideal slab, without steps, defects or impurities other than any that its description names, and it carries one such molecule in each cell.", "These are calculated steps on ideal slabs, and no forecast of whether or where a film grows, even where the methods agree. A rule that we built on such steps called 22 of 50 published cases of selective deposition rightly (44%), where always saying “no selectivity” gets 25."], "doubts": ["Some of these results are doubtful; see the notes after them."], "binding": {"value": {"quantity": "adsorption energy, which is negative where it binds. With its sign turned it's the barrier to desorption, if none lies in the way of adsorption", "eV": {"r²SCAN+rVV10": -2.08, "optB88-vdW": -1.67, "rev-vdW-DF2": -1.58, "RPBE": 0.9}, "agreement": "The slab's 3 methods with dispersion agree on the sign, and span 0.50 eV, or 24% of r²SCAN+rVV10's value. RPBE, without dispersion, has the opposite sign to r²SCAN+rVV10."}, "relaxed_poses_above_the_lowest_in_r²SCAN+rVV10_eV": "0.00, 0.00, 0.01, 0.46, 0.48. These are the relaxations' own energies, before any search for a lower magnetic state.", "held_by": "2 bonds between its N and the face's Pt", "shortest_distances_Å": {"its N to the face's Pt": 2.23}, "its_most_stretched_bond": "Si–N, by 5%", "states": {"the surface alone": {"bonded_neighbours_Å": {"Pt49": "9 Pt at 2.78 to 2.79", "Pt50": "9 Pt at 2.78 to 2.79"}, "bader_charges_e": {"Pt49": -0.05, "Pt50": -0.05}, "work_function_eV": 5.82, "d_band_centres_from_the_fermi_level_eV": {"Pt49": -2.43, "Pt50": -2.42}, "dipole_e_Å": 0.0}, "the free molecule": {"bonded_neighbours_Å": {"Si65": "N75 1.72, N84 1.72, C66 1.87, C70 1.87", "N75": "C76 1.45, C74 1.45, Si65 1.72", "N84": "C83 1.45, C85 1.45, Si65 1.72"}, "bader_charges_e": {"Si65": 3.08, "N75": -1.53, "N84": -1.53}, "homo_lumo_gap_eV": {"r²SCAN+rVV10": 4.71}}, "the bound molecule": {"bonded_neighbours_Å": {"Pt49": "N84 2.24, 9 Pt at 2.80 to 2.90", "Pt50": "N75 2.23, 9 Pt at 2.80 to 2.90", "Si65": "N84 1.81, N75 1.81, C66 1.85, C70 1.87", "N75": "C76 1.49, C74 1.49, Si65 1.81, Pt50 2.23", "N84": "C85 1.49, C83 1.49, Si65 1.81, Pt49 2.24"}, "bader_charges_e": {"Pt49": 0.09, "Pt50": 0.09, "Si65": 3.02, "N75": -1.36, "N84": -1.35, "sum over the atoms from the gas": 0.39}, "work_function_eV": 3.54, "dipole_e_Å": 1.34}}, "vibrations": {"method": "r²SCAN+rVV10, harmonic, with imaginary wavenumbers written as negative", "moving_atoms": "C6H18N2Si", "zero_point_energy_less_the_reactants_eV": 0.07, "wavenumbers_per_cm": [3126, 3113, 3106, 3097, 3093, 3075, 3072, 3057, 3036, 3034, 3030, 3028, 3024, 2965, 2962, 2951, 2950, 2920, 1485, 1475, 1473, 1467, 1461, 1461, 1458, 1445, 1444, 1437, 1436, 1433, 1418, 1412, 1407, 1406, 1280, 1274, 1228, 1227, 1170, 1166, 1118, 1112, 1102, 1097, 1004, 999, 898, 888, 837, 816, 782, 747, 712, 664, 652, 592, 470, 443, 410, 387, 359, 355, 344, 336, 293, 281, 268, 268, 263, 249, 243, 225, 211, 194, 166, 140, 104, 70, 63, 49, 44]}, "positions_Å": "Pt49 0.00 6.40 12.97; Pt50 -1.40 8.82 12.97; Si65 -1.21 7.31 15.96; C66 -2.80 6.37 16.04; H67 -2.66 5.50 16.68; H68 -3.58 6.99 16.49; H69 -3.19 6.01 15.07; C70 -0.70 7.61 17.74; H71 -1.49 8.16 18.26; H72 0.23 8.16 17.86; H73 -0.60 6.66 18.25; C74 -2.71 9.51 15.66; N75 -1.41 8.95 15.20; C76 -0.36 9.90 15.66; H77 -2.80 10.53 15.26; H78 -3.54 8.92 15.27; H79 -2.75 9.55 16.76; H80 -0.53 10.87 15.16; H81 0.63 9.56 15.37; H82 -0.42 10.05 16.74; C83 -0.06 4.92 15.66; N84 0.11 6.33 15.20; C85 1.46 6.75 15.66; H86 -1.00 4.50 15.28; H87 -0.04 4.87 16.76; H88 0.76 4.32 15.26; H89 1.55 6.64 16.74; H90 1.66 7.78 15.36; H91 2.21 6.11 15.17"}, "reactions": [{"sort": "scission of one of its C–H bonds", "equation": "SiMe₂(NMe₂)₂ → C₆H₁₇N₂Si* + H*, by C–H scission", "reacting_bonds": {"where_the_path's_search_began": "at a C bonded to three H and one Si, over one Pt atom", "bonds_to_break": ["C66–H69"], "pairs_that_the_search_drew_together": ["H69–Pt61", "C66–Pt61"]}, "outcome": "One saddle was found on the path.", "doubts": ["Some of these results are doubtful; see the notes after them."], "values": [{"quantity": "barrier, from the bound molecule to the highest saddle", "eV": {"r²SCAN+rVV10": 0.6, "optB88-vdW": 0.77, "rev-vdW-DF2": 0.65, "RPBE": 0.86}, "agreement": "The slab's 3 methods with dispersion span 0.17 eV, or 28% of r²SCAN+rVV10's value."}, {"quantity": "energy of the highest saddle, from the reactants apart", "eV": {"r²SCAN+rVV10": -1.48, "optB88-vdW": -0.9, "rev-vdW-DF2": -0.93, "RPBE": 1.76}, "agreement": "The slab's 3 methods with dispersion agree on the sign, and span 0.58 eV, or 39% of r²SCAN+rVV10's value. RPBE, without dispersion, has the opposite sign to r²SCAN+rVV10."}, {"quantity": "reaction energy with all the products on the surface, from the reactants apart", "eV": {"r²SCAN+rVV10": -2.44, "optB88-vdW": -1.82, "rev-vdW-DF2": -1.84, "RPBE": 0.86}, "agreement": "The slab's 3 methods with dispersion agree on the sign, and span 0.62 eV, or 25% of r²SCAN+rVV10's value. RPBE, without dispersion, has the opposite sign to r²SCAN+rVV10."}], "states": [{"state": "the path's start", "is": "a minimum", "energy_eV": -2.08, "lengths_Å": {"C66–H69": 1.1, "H69–Pt61": 2.37, "C66–Pt61": 3.26}, "bonded_neighbours_Å": {"Pt61": "9 Pt at 2.74 to 2.82", "C66": "H68 1.09, H67 1.09, H69 1.10, Si65 1.85", "H69": "C66 1.10"}, "bader_charges_e": {"Pt61": -0.1, "C66": -0.82, "H69": 0.07, "sum over the atoms from the gas": 0.39}, "work_function_eV": 3.55, "dipole_e_Å": 1.34, "other_bonds_since_the_reactants": "Pt49–N84 and Pt50–N75 formed"}, {"state": "the saddle", "is": "a saddle", "energy_eV": -1.48, "lengths_Å": {"C66–H69": 1.38, "H69–Pt61": 1.69, "C66–Pt61": 2.26}, "imaginary_wavenumber_per_cm": 794, "bonded_neighbours_Å": {"Pt61": "H69 1.69, C66 2.26, 9 Pt at 2.75 to 2.90", "C66": "H68 1.09, H67 1.10, H69 1.38, Si65 1.85, Pt61 2.26", "H69": "C66 1.38, Pt61 1.69"}, "bader_charges_e": {"Pt61": 0.01, "C66": -0.91, "H69": 0.12, "sum over the atoms from the gas": 0.42}, "work_function_eV": 3.45, "dipole_e_Å": 1.39, "other_bonds_since_the_reactants": "Pt49–N84 and Pt50–N75 formed"}, {"state": "the path's end", "is": "a minimum", "energy_eV": -2.44, "lengths_Å": {"C66–H69": 3.39, "H69–Pt61": 3.3, "C66–Pt61": 2.06}, "bonded_neighbours_Å": {"Pt61": "C66 2.06, 9 Pt at 2.77 to 2.89", "C66": "H68 1.09, H67 1.09, Si65 1.83, Pt61 2.06", "H69": "Pt56 1.82, Pt60 1.87, Pt57 1.87"}, "bader_charges_e": {"Pt61": 0.07, "C66": -0.91, "H69": -0.05, "sum over the atoms from the gas": 0.22}, "work_function_eV": 3.62, "dipole_e_Å": 1.29, "other_bonds_since_the_reactants": "Pt49–N84, Pt50–N75, Pt56–H69, Pt57–H69 and Pt60–H69 formed"}], "vibrations_at_its_top": {"method": "r²SCAN+rVV10, harmonic, with imaginary wavenumbers written as negative", "moving_atoms": "C6H18N2PtSi", "zero_point_energy_less_the_reactants_eV": -0.07, "wavenumbers_per_cm": [3132, 3110, 3107, 3104, 3092, 3063, 3061, 3053, 3052, 3037, 3035, 3027, 3008, 2980, 2976, 2960, 2958, 1678, 1494, 1474, 1471, 1468, 1463, 1459, 1455, 1445, 1441, 1438, 1435, 1431, 1410, 1406, 1384, 1274, 1229, 1228, 1172, 1167, 1118, 1110, 1104, 1097, 1081, 1039, 1006, 1001, 902, 894, 801, 787, 733, 702, 701, 653, 614, 551, 476, 448, 407, 405, 344, 335, 315, 303, 296, 286, 282, 269, 261, 259, 238, 214, 204, 174, 173, 129, 123, 103, 98, 93, 77, 76, 58, -797]}, "positions_Å": {"the saddle": "Pt49 0.10 6.41 12.95; Pt50 -1.35 8.89 12.95; Pt61 -2.72 6.43 12.94; Si65 -1.39 7.21 15.68; C66 -2.92 6.30 15.19; H67 -2.89 5.34 15.73; H68 -3.81 6.83 15.52; H69 -3.48 5.55 14.16; C70 -1.35 7.24 17.55; H71 -2.25 7.71 17.94; H72 -0.49 7.77 17.98; H73 -1.33 6.22 17.95; C74 -2.71 9.54 15.63; N75 -1.43 8.94 15.15; C76 -0.35 9.79 15.71; H77 -2.77 10.56 15.25; H78 -3.57 8.99 15.23; H79 -2.74 9.55 16.72; H80 -0.53 10.82 15.38; H81 0.62 9.49 15.32; H82 -0.36 9.75 16.80; C83 -0.02 4.91 15.63; N84 0.09 6.32 15.16; C85 1.37 6.84 15.72; H86 -0.91 4.43 15.23; H87 -0.02 4.87 16.73; H88 0.84 4.35 15.25; H89 1.33 6.85 16.81; H90 1.59 7.83 15.33; H91 2.18 6.18 15.39", "the path's end": "Pt49 0.02 6.39 12.96; Pt50 -1.39 8.84 12.96; Pt56 -6.96 3.99 12.86; Pt57 -5.57 6.44 12.84; Pt60 -4.15 3.97 12.84; Pt61 -2.80 6.39 12.97; Si65 -1.40 7.20 15.69; C66 -2.88 6.35 15.03; H67 -2.93 5.31 15.36; H68 -3.81 6.83 15.36; H69 -5.58 4.79 13.72; C70 -1.36 7.23 17.57; H71 -2.26 7.72 17.95; H72 -0.49 7.73 18.00; H73 -1.38 6.21 17.95; C74 -2.69 9.55 15.65; N75 -1.42 8.94 15.16; C76 -0.32 9.79 15.69; H77 -2.76 10.56 15.24; H78 -3.55 8.99 15.29; H79 -2.68 9.60 16.74; H80 -0.50 10.82 15.37; H81 0.64 9.49 15.28; H82 -0.31 9.75 16.78; C83 -0.01 4.92 15.65; N84 0.09 6.32 15.16; C85 1.38 6.84 15.69; H86 -0.93 4.45 15.29; H87 0.03 4.90 16.74; H88 0.83 4.35 15.24; H89 1.35 6.88 16.78; H90 1.60 7.83 15.28; H91 2.18 6.17 15.37"}, "notes_on_the_results": {"doubts": ["The program warned of the electronic state or energy of the surface before the step (unconfirmed nonmagnetic state).", "The program warned of the electronic state or energy of the path's start (unconfirmed nonmagnetic state).", "The program warned of the electronic state or energy of the saddle (unconfirmed nonmagnetic state).", "The program warned of the electronic state or energy of the path's end (unconfirmed nonmagnetic state)."]}}, {"sort": "scission of its Si–NMe₂ bond", "equation": "SiMe₂(NMe₂)₂ → SiMe₂(NMe₂)* + NMe₂*", "reacting_bonds": {"where_the_path's_search_began": "with the molecule's Si brought to a Pt atom bonded to nine Pt, and its N to a Pt atom bonded to nine Pt", "bonds_to_break": ["Si65–N84"], "pairs_that_the_search_drew_together": ["Si65–Pt60", "N84–Pt57"]}, "outcome": "One saddle was found on the path. The product has a lower form, which a learned potential found and DFT relaxed, and the way to it wasn't calculated. The reaction energy is that form's.", "doubts": ["Some of these results are doubtful; see the notes after them."], "values": [{"quantity": "barrier, from the bound molecule to the highest saddle", "eV": {"r²SCAN+rVV10": 1.01, "optB88-vdW": 1.02, "rev-vdW-DF2": 0.99, "RPBE": 1.07}, "agreement": "The slab's 3 methods with dispersion span 0.03 eV, or 3% of r²SCAN+rVV10's value."}, {"quantity": "energy of the highest saddle, from the reactants apart", "eV": {"r²SCAN+rVV10": -1.06, "optB88-vdW": -0.65, "rev-vdW-DF2": -0.59, "RPBE": 1.97}, "agreement": "The slab's 3 methods with dispersion agree on the sign, and span 0.47 eV, or 44% of r²SCAN+rVV10's value. RPBE, without dispersion, has the opposite sign to r²SCAN+rVV10."}, {"quantity": "reaction energy with all the products on the surface, from the reactants apart", "eV": {"r²SCAN+rVV10": -2.64, "optB88-vdW": -2.11, "rev-vdW-DF2": -2.06, "RPBE": 0.47}, "agreement": "The slab's 3 methods with dispersion agree on the sign, and span 0.58 eV, or 22% of r²SCAN+rVV10's value. RPBE, without dispersion, has the opposite sign to r²SCAN+rVV10."}], "states": [{"state": "the saddle", "is": "a saddle", "energy_eV": -1.06, "lengths_Å": {"Si65–N84": 2.31, "Si65–Pt60": 2.45, "N84–Pt57": 2.06}, "imaginary_wavenumber_per_cm": 115, "bonded_neighbours_Å": {"Pt57": "N84 2.06, 9 Pt at 2.73 to 2.91", "Pt60": "Si65 2.45, 9 Pt at 2.73 to 3.03", "Si65": "N75 1.86, N84 2.31, C66 1.91, C70 1.93, Pt60 2.45", "N84": "C85 1.47, C83 1.48, Pt57 2.06, Si65 2.31"}, "bader_charges_e": {"Pt57": 0.2, "Pt60": -0.38, "Si65": 2.65, "N84": -1.03, "sum over the atoms from the gas": 0.48}, "work_function_eV": 4.17, "dipole_e_Å": 0.97, "other_bonds_since_the_reactants": "Pt61–N75 formed"}, {"state": "the settled product", "bonded_neighbours_Å": {"Pt57": "N84 2.14, 9 Pt at 2.74 to 2.98", "Pt60": "9 Pt at 2.75 to 2.87", "Si65": "N75 1.86, C66 1.87, C70 1.88, Pt64 2.27", "N84": "C85 1.47, C83 1.47, Pt53 2.09, Pt57 2.14"}, "bader_charges_e": {"Pt57": 0.14, "Pt60": -0.1, "Si65": 2.81, "N84": -0.93}, "work_function_eV": 3.88, "dipole_e_Å": 1.14}], "notes_on_the_results": {"doubts": ["The program warned of the electronic state or energy of the surface before the step (unconfirmed nonmagnetic state).", "The program warned of the electronic state or energy of the path's start (unconfirmed nonmagnetic state).", "The program warned of the electronic state or energy of the saddle (unconfirmed nonmagnetic state).", "The program warned of the electronic state or energy of the path's end (unconfirmed nonmagnetic state).", "The program warned of the electronic state or energy of the settled product (unconfirmed nonmagnetic state)."]}}], "rates": {"about": "Rates are by transition-state theory, from each named method's energies on r²SCAN+rVV10's structures, with a value for each temperature. The spread is the range of the methods' logarithms. rev-vdW-DF2 and optB88-vdW are close kin, so their agreement shows little. Gases are ideal, with their translation, rigid rotation, symmetry number and spin. Calculated vibrations are r²SCAN+rVV10's harmonic ones, of the whole molecule and of the surface's light atoms that it engages. A small imaginary one counts as real, and any under 50 cm⁻¹ is raised to that. Estimated vibrations come from a rule of ours, which turns a gas's rigid motions into soft vibrations and is fitted to calculated ones, so their prefactors are only typical ones. On 919 calculated states, most of them outside that fit, it misses the free energy's thermal part by 12% on average (about 13-fold in a rate at 280 °C), and by far more with bulky ligands, so it's shifted to match a like calculated state where there is one. Every site is taken to cover 0.2 nm², to match the calculated one, to ignore its neighbours and to trap each molecule that strikes it while it's empty. Desorption follows from that by detailed balance. “At once” marks a constant over kT/h, about 10¹³ s⁻¹, where this theory fails and no spread is given. A reaction's rate is how fast an unreacted site is converted for good, if that were its only reaction. A product can fall back until its by-product leaves, or until a further step uses it up, which is assumed to take a second. Only the time that a site spends unreacted is counted, so a rate can exceed that step's. An H atom that splits off an arriving molecule on a metal is assumed not to return. The rate includes the wait for a molecule, so it can't exceed the collisions, and methods that all reach that limit may still differ on the barrier. Tunnelling, other conformers and a weakly bound molecule's free gliding are left out, so the spread isn't the whole error. These are single steps on an ideal face, and not rates of growth.", "celsius": [150, 250, 350, 450], "gas_pressure_Pa": 10, "log10_collisions_with_a_site_per_second": [4.3, 4.3, 4.2, 4.2], "the_whole_molecule": {"vibrations": "calculated", "entropy_of_adsorption_J_per_mol_K_at_250_C_and_1_bar": -244, "desorption": {"log10_prefactor_per_second_at_250_C": 20.8, "arrhenius_activation_energy_eV_at_250_C": {"r²SCAN+rVV10": 1.99, "rev-vdW-DF2": 1.5, "optB88-vdW": 1.58}, "log10_rate_constant_per_second": {"r²SCAN+rVV10": [-2.9, 1.6, 4.7, 6.9], "rev-vdW-DF2": [2.9, 6.4, 8.7, 10.3], "optB88-vdW": [1.9, 5.6, 8.0, 9.7], "spread": [5.8, 4.8, 4.0, 3.4]}}, "log10_share_of_sites_taken_if_it_did_not_react": {"r²SCAN+rVV10": [0.0, 0.0, -0.6, -2.7], "rev-vdW-DF2": [0.0, -2.1, -4.4, -6.1], "optB88-vdW": [0.0, -1.3, -3.8, -5.5], "spread": [0.0, 2.1, 3.8, 3.4]}}, "reactions": [{"equation": "SiMe₂(NMe₂)₂ → C₆H₁₇N₂Si* + H*, by C–H scission", "note": "By r²SCAN+rVV10 at 250 °C its H could return within a second, so its rate holds only if that H is carried off.", "vibrations": "calculated", "over_its_transition_state_from_the_bound_molecule": {"log10_prefactor_per_second_at_250_C": 12.4, "arrhenius_activation_energy_eV_at_250_C": {"r²SCAN+rVV10": 0.49, "rev-vdW-DF2": 0.54, "optB88-vdW": 0.66}, "log10_rate_constant_per_second": {"r²SCAN+rVV10": [6.6, 7.7, 8.4, 9.0], "rev-vdW-DF2": [6.0, 7.2, 8.0, 8.6], "optB88-vdW": [4.5, 6.0, 7.0, 7.8], "spread": [2.1, 1.7, 1.4, 1.2]}}, "log10_reverse_rate_constant_per_second": {"r²SCAN+rVV10": [1.5, 3.8, 5.3, 6.4], "rev-vdW-DF2": [2.2, 4.4, 5.8, 6.9], "optB88-vdW": [2.0, 4.1, 5.6, 6.7], "spread": [0.7, 0.6, 0.5, 0.5]}, "log10_chance_that_a_colliding_molecule_reacts_before_it_leaves": {"r²SCAN+rVV10": [0.0, 0.0, 0.0, 0.0], "rev-vdW-DF2": [0.0, -0.1, -0.8, -1.7], "optB88-vdW": [0.0, -0.1, -1.0, -1.9], "spread": [0.0, 0.1, 1.0, 1.9]}, "log10_rate_per_site_per_second_if_it_were_the_only_reaction": {"r²SCAN+rVV10": [4.3, 4.3, 4.2, 4.2], "rev-vdW-DF2": [4.3, 4.2, 3.5, 2.5], "optB88-vdW": [4.1, 4.1, 3.2, 2.3], "spread": [0.2, 0.2, 1.0, 1.9]}}, {"equation": "SiMe₂(NMe₂)₂ → SiMe₂(NMe₂)* + NMe₂*", "note": "By r²SCAN+rVV10 at 450 °C its product mostly falls back, so its rate rests on the assumed further step, and would be higher if that is quicker, as when its parts move apart on the metal or one of them desorbs.", "vibrations": "calculated and estimated", "over_its_transition_state_from_the_bound_molecule": {"log10_prefactor_per_second_at_250_C": 12.4, "log10_rate_constant_per_second": {"r²SCAN+rVV10": [1.0, 3.2, 4.7, 5.7], "rev-vdW-DF2": [1.3, 3.4, 4.9, 5.9], "optB88-vdW": [0.9, 3.1, 4.6, 5.7], "spread": [0.4, 0.3, 0.3, 0.2]}}, "log10_rate_per_site_per_second_if_it_were_the_only_reaction": {"r²SCAN+rVV10": [1.0, 3.1, 3.5, 0.9], "rev-vdW-DF2": [1.3, 1.3, -0.8, -3.1], "optB88-vdW": [0.9, 1.7, -0.4, -2.7], "spread": [0.4, 1.8, 4.3, 4.0]}}]}, "notes_on_the_results": {"doubts": ["The program warned of the electronic state or energy of the surface alone (unconfirmed nonmagnetic state).", "The program warned of the electronic state or energy of the bound molecule (unconfirmed nonmagnetic state)."]}, "run_times": ["placing of the adsorbate's starts, by geometry alone: 5 s on 4 vCPUs (Intel Xeon).", "relaxations with a learned potential, and not DFT, 2 runs (91 atoms): 1 to 40 s each on one shared H100.", "anneals by molecular dynamics, and relaxations with a learned potential, and not DFT, 3 runs (91 atoms): 19 to 76 s each on one shared H100.", "search for poses with the learned potential PET-MAD-S 1.6.0 and D3 (91 atoms): 1,137 s on 16 vCPUs (Intel Xeon).", "r²SCAN+rVV10 relaxation, with the learned potential PET-MAD choosing the steps, 8 runs (64 to 91 atoms): 112 to 976 s each on 16 vCPUs (AMD EPYC, Intel Xeon).", "r²SCAN+rVV10 single point, with a search for lower electronic states, 10 runs (64 to 91 atoms): 1,765 to 3,104 s each on 16 vCPUs (AMD EPYC, Intel Xeon).", "r²SCAN+rVV10 relaxation of a molecule in the DFT code, with the learned potential PET-MAD choosing the steps (27 atoms): 75 s on 8 vCPUs (Intel Xeon).", "r²SCAN+rVV10 single point of a molecule in the DFT code, with a search for lower electronic states (27 atoms): 90 s on 8 vCPUs (Intel Xeon).", "search for the step's paths with the learned potential PET-MAD and D3(BJ), 2 runs (91 atoms): 1,921 to 2,364 s each on 32 vCPUs (AMD EPYC).", "r²SCAN+rVV10 search for saddles and their ends in the DFT code, with the learned potential PET-MAD choosing the steps, 2 runs (91 atoms): 1,643 to 2,302 s each on 32 vCPUs (Intel Xeon).", "rev-vdW-DF2 single point of a molecule in the DFT code, with a search for lower electronic states (27 atoms): 65 s on 8 vCPUs (Intel Xeon).", "optB88-vdW single point of a molecule in the DFT code, with a search for lower electronic states (27 atoms): 68 s on 8 vCPUs (Intel Xeon).", "RPBE single point of a molecule in the DFT code, with a search for lower electronic states (27 atoms): 39 s on 8 vCPUs (Intel Xeon).", "rev-vdW-DF2 single point, with a search for lower electronic states, 3 runs (64 to 91 atoms): 295 to 1,018 s each on 16 vCPUs (AMD EPYC, Intel Xeon).", "optB88-vdW single point, with a search for lower electronic states, 3 runs (64 to 91 atoms): 292 to 1,189 s each on 16 vCPUs (AMD EPYC, Intel Xeon).", "RPBE single point, with a search for lower electronic states, 3 runs (64 to 91 atoms): 306 to 720 s each on 16 vCPUs (AMD EPYC, Intel Xeon).", "rev-vdW-DF2 single points on 3 structures in the DFT code, with a search for lower electronic states, 2 runs (91 atoms): 1,300 to 2,069 s each on 16 vCPUs (AMD EPYC, Intel Xeon).", "optB88-vdW single points on 3 structures in the DFT code, with a search for lower electronic states, 2 runs (91 atoms): 2,008 to 2,456 s each on 16 vCPUs (Intel Xeon).", "RPBE single points on 3 structures in the DFT code, with a search for lower electronic states, 2 runs (91 atoms): 1,295 to 2,024 s each on 16 vCPUs (AMD EPYC, Intel Xeon).", "r²SCAN+rVV10 force constants by finite differences in the DFT code, 19 runs (64 to 91 atoms): 255 to 4,267 s each on 16 vCPUs (AMD EPYC, Intel Xeon).", "r²SCAN+rVV10 force constants by finite differences in the DFT code (27 atoms): 3,359 s on 8 vCPUs (Intel Xeon)."]}